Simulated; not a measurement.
{"formula": "Mg3PdSn", "space_group": "Pmma", "property": "electric field gradients and quadrupole couplings", "method": {"name": "r²SCAN", "program": "our DFT code", "known_error": "In our tests on 74 crystals, 83 quadrupole couplings of various elements lay typically 10% from the measured ones, and within 25% four times in five, though small ones can be far off."}, "notes": ["The gradients are for atoms at rest. Vzz is the tensor's principal value of largest size. A coupling is the size of eQVzz/h, for the isotope's tabulated quadrupole moment Q (Stone, IAEA, INDC(NDS)-0833, 2021). A site's number counts its element's sites in the structure's order.", "Spin–orbit coupling is left out, which can move the gradients at and beside Sn. In our tests it moved some heavy elements' by next to nothing, and Bi's in Bi₂Se₃ by over half.", "The gradient at Pd is what is left of large parts that cancel. In our repeats of gradients over 0.3 × 10²¹ V/m² that passed our other checks, our DFT code's and VASP's sizes differed by over a quarter at 3 of 36 sites of Pd and 12 of 55 of Pt."], "caution": "Some of these results are doubtful; see the notes after them.", "structure": {"cell": {"a": 8.779, "b": 3.063, "c": 7.669}, "sites": [["Mg", "2e", 0.25, 0, 0.0651], ["Mg", "4i", 0.046, 0, 0.7114], ["Pd", "2b", 0, 0.5, 0], ["Sn", "2f", 0.25, 0.5, 0.4464]], "relaxed_in": "r²SCAN", "starting_structure": "a calculated one from the Alexandria database"}, "values": {"sites": {"Mg1": {"Vzz_1e21_V_per_m2": -2.0, "asymmetry": 0.84, "Vzz_axis": "along a", "isotope": "25Mg", "quadrupole_coupling_size_MHz": 9.63, "highest_NQR_line_MHz": 2.61}, "Mg2": {"Vzz_1e21_V_per_m2": 1.44, "asymmetry": 0.72, "Vzz_axis": "at 85° to its shortest bond (to Pd)", "isotope": "25Mg", "quadrupole_coupling_size_MHz": 6.93, "highest_NQR_line_MHz": 1.92}, "Pd": {"Vzz_1e21_V_per_m2": -7.64, "asymmetry": 0.44, "isotope": "105Pd", "quadrupole_coupling_size_MHz": 122, "highest_NQR_line_MHz": 35.3}, "Sn": {"Vzz_1e21_V_per_m2": 9.57, "asymmetry": 0.15}}}, "ground_state": {"method": "r²SCAN", "program": "our DFT code", "energy_above_hull_meV_per_atom": 95, "magnetic_order": "none"}, "notes_on_the_results": {"notes": ["At Pd and Sn, a coarser mesh of k-points may change the gradient by up to a quarter, or by 0.04 × 10²¹ V/m² where it is small.", "Where the asymmetry is near 1, Vzz's sign and axis say little."]}, "run_times": {"this_property": ["Our DFT code, r²SCAN single point with electric field gradients, 2 runs (10 atoms): 20 s (1,904 k-points) and 22 s (900 k-points) on 16 vCPUs (Intel Xeon)."]}}